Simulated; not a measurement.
{"formula": "Pb2IBrF2", "space_group": "P4mm", "property": "refractive index and optical absorption", "method": {"name": "r²SCAN+rVV10 by independent particles, moved to HSE06's gap, without excitons, local fields, phonons or spin–orbit coupling", "program": "dft", "known_error": "In our tests on 54 crystals with direct gaps over 1.2 eV, it missed the refractive index measured below the gap by 3% on average, while Abbe numbers were about a quarter too high, and absorption near the edge was often only half the measured."}, "notes": ["If p, d or f levels of Pb and I form a band edge, spin–orbit coupling mixes them, which can brighten a weak or forbidden transition, though not one that parity forbids, and can shrink the spread between polarisations.", "The onsets share the error of HSE06's gap. In our tests on ten halides of Tl or Pb, HSE06 without spin–orbit coupling missed the measured gap by 0.3 eV on average, either way.", "In our tests on five halides of Tl or Pb, HSE06's gap with the coupling was 0.4 to 1.0 eV narrower than the measured one.", "The remaining notes are on the crystal's structure and ground state.", "Without spin–orbit coupling, the gap in r²SCAN+rVV10 of a halide of Tl or Pb is typically about 10% too narrow.", "With spin–orbit coupling a gap in r²SCAN+rVV10 is usually too narrow, so it needn't be nearer the real one than the gap without."], "caution": "Some of these results are doubtful; see the notes after them.", "values": {"refractive_index_at_long_wavelengths": 2.29, "electronic_permittivity": 5.24, "refractive_index_at_589_nm": 2.4, "refractive_index_at_589_nm_by_polarisation": {"across c": 2.47, "along c": 2.24}, "birefringence_at_long_wavelengths": 0.194, "birefringence_at_589_nm": 0.23, "abbe_number": 16, "onset_of_direct_absorption_at_1_per_μm_eV": 3.64, "onset_above_band_gap_eV": 0.65, "onset_of_direct_absorption_at_10_per_μm_eV": 4.18, "direct_absorption_at_589_nm_per_μm": 0, "efficiency_of_an_ideal_solar_cell_0.5_μm_thick_by_direct_absorption_percent": 0.8}, "structure": {"cell": {"a": 4.193, "c": 8.175}, "sites": [["Pb", "1a", 0, 0, 0], ["Pb", "1b", 0.5, 0.5, 0.3519], ["I", "1a", 0, 0, 0.5451], ["Br", "1b", 0.5, 0.5, 0.8608], ["F", "2c", 0.5, 0, 0.1809]], "relaxed_in": "r²SCAN+rVV10", "starting_structure": "a calculated one, made by putting other elements into a structure from the Materials Project or the Crystallography Open Database and relaxing it with the learned potential PET-OMat"}, "ground_state": {"method": "r²SCAN+rVV10", "program": "dft", "energy_above_hull_meV_per_atom": 5, "magnetic_order": "none"}, "notes_on_the_results": {"notes": ["Every transition is moved up by 0.53 eV, which makes the least direct gap 3.00 eV, as in HSE06. That is also its band gap.", "The transition across r²SCAN+rVV10's least direct gap, at Z, is weak: its Kane energy 2|p|²/m is 0.03 eV, as a mean over polarisations (0.00 across c and 0.09 along c). The first transition at that point whose mean Kane energy is 1 eV or more lies 0.56 eV higher.", "Direct absorption that is under 1 per μm, but can still matter in a thick piece, begins at the least direct gap of 3.00 eV.", "Some polarisation reaches 1 per μm at 3.61 eV, and at 3.82 eV all of them do, a spread of 0.21 eV. By axis, it is first reached at 3.61 eV across c and 3.82 eV along c.", "Up to 10 eV, the mean ε₂, smoothed by 0.1 eV, has a peak of 11 at 6.0 eV.", "Sunlight (AM1.5G) offers 1.9 mA/cm² above the band gap of 3.00 eV, of which a film 500 nm thick on a mirror, with no reflection at its front, absorbs 0.3. With only the radiative loss of a perfect absorber with that gap, a film's efficiency would be 0.8%.", "Spin–orbit coupling, which is left out, narrows the least direct gap by 0.40 eV, and may move the onsets by as much. The Abbe number would be lower, with the edge so near to blue light. A solar cell's efficiency could be far from this one.", "The remaining notes are on the crystal's structure and ground state.", "The crystal's strongest bonds, judged by their lengths, formed layers before its relaxation, and now form a three-dimensional network."]}, "run_times": {"this_property": ["HSE06 single point with band energies (6 atoms, 64 k-points, bands at 1 k-point): 13 s on 16 vCPUs (AMD EPYC).", "r²SCAN+rVV10 single point with independent-particle optics (6 atoms, 128 k-points, 61 bands, k·p interpolation between the k-points): 32 s on 4 vCPUs (AMD EPYC).", "r²SCAN+rVV10 single point with independent-particle optics (6 atoms, 128 k-points, 1 k-point for the optics, 11 empty bands): 23 s on 4 vCPUs (Intel Xeon).", "Together these used 7.1 vCPU-minutes."]}}